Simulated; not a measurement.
{"title": "Diffusion of Re through Ta₂C, by Ta vacancies", "series": ["Guests in Ta₂C, on the Ta site", "Re in conducting carbides, on a metal's site"], "method": "Plane-wave PAW DFT in our DFT code, in a neutral periodic cell of the ideal crystal, of fixed size, at 0 K, with no zero-point energy or spin–orbit coupling. The learned potentials PET-MAD-S 1.6 and PET-OMat-S 1.0 proposed starting structures, and give none of the values. r²SCAN relaxed them with quicker settings: a 2×2×2 k-mesh, a smearing of 0.2 eV, coarser grids, larger cores for a host's late metals, and plane waves that fade out around 390 eV. r²SCAN's energies are single points at those structures, on a 6×6×6 mesh (interpolated from a coarser one) with that cutoff at 450 eV and a search for lower electronic and magnetic states, and are extrapolated from a smearing of 0.1 eV to none. PBEsol, RPBE and optB86b-vdW gave single points on the coarse mesh, with spin only where r²SCAN has moments and with those structures stretched to each one's own lattice, and take r²SCAN's correction for the mesh. Tantalum has 13 valence electrons.", "search": "As the barrier was high, each potential led a search of its own. In the one that is kept, the potential found 36 forms and tried 197 paths between them. Over both, r²SCAN made 46 relaxations, screened the saddles that could matter by single points, and made 26 climbing-image elastic bands, from bent starts. No saddle's vibrations were calculated. The search allows one vacancy, within 5.5 Å of the guest, and at most one host atom on a wrong site, so it leaves out clusters of vacancies. This is diffusion through the perfect lattice, while in a real film grain boundaries are often much faster.", "definitions": "The migration barrier is the highest saddle of the lowest path found on which the guest can travel without end, over the defect's lowest form. The pair has to travel as a whole, so the vacancy must also get round the guest, or leave it and come back. A binding energy is positive where the two attract. The activation energies are the highest saddle over the lone guest on its site, with and without the cost of making the vacancy, and hold at low temperature while few guests are paired. But where a vacancy costs less than the binding energy, most guests on these sites are paired in equilibrium, so the one with equilibrium vacancies counts from the pair, and equals the migration barrier. Clusters aren't allowed for. A guest that prefers another sort of site has to pay that difference too. A removed host atom goes to a reservoir at either of two limits. Each is where the host meets that pure element (body-centred cubic Ta; diamond) or, if that comes first, where the other element's vacancies cost nothing. Each method has its own limits, which are named as in r²SCAN. These are outer bounds, which ignore antisites, the host's other compounds and any that the guest would form. A relaxation volume is by how much the defect would swell the crystal at a fixed shape (which the bulk modulus also assumes), and directions are on the conventional cell's three axes.", "known_errors": "Against measurements, the main method's activation energies with equilibrium vacancies, taken at a pure element's chemical potential or midway between the two and not at these records' narrower limits, were 51% off on average (2.25 eV, and at worst 101% too high, for Mo in MoSi₂) for 10 cases in TiC, ZrC, NbC, NiAl, MoSi₂, TiSi₂, CoSi₂ and TiN, and 9 were too high. That misses our mark for the values. The other functionals erred alike. The cell's size and the search's limits explain a part. The rest, which wasn't tested, is probably that real samples are off stoichiometry, and diffuse by clusters of defects or along boundaries. So diffusion in a real film may be many decades faster. The barrier wasn't checked apart from the other terms. In tests, a final mesh 1.6 times as dense moved 9 barriers by 0.01 eV on average (0.4% of their size, and 0.03 eV at most), and 21 vacancies' formation energies by 0.03 eV on average (1.4% of their size, and 0.13 eV at most). Cells of twice the size moved 14 barriers by 0.09 eV on average (3.0% of their size, and 0.39 eV at most), and 12 vacancies' formation energies by 0.07 eV on average (2.3% of their size, and 0.29 eV at most). VASP in our DFT code's place moved 7 barriers by 0.01 eV on average (0.3% of their size, and 0.02 eV at most), and 4 vacancies' formation energies by 0.01 eV on average (0.3% of their size, and 0.02 eV at most). The search can miss a lower path or form. Of 53 routes that a test searched again, twice as hard and with other potentials, 4 ended with a saddle or a resting form over 0.1 eV lower, and 2 with one that much higher, by up to 23% of the barrier. Binding energies are less sure in proportion. The denser mesh moved 7 of them by 0.03 eV on average (9% of their size, and 0.06 eV at most), and the larger cells moved 10 by 0.04 eV (10%, and 0.14 eV at most).", "doubts": ["Some of these results are doubtful; see the notes after them."], "host": {"name": "Ta₂C", "structure": "anti-CdI₂ type", "space_group": "P-3m1 (164)", "r²SCAN lattice constants, Å": [3.11, 3.11, 4.942], "r²SCAN bulk modulus, GPa": 270, "supercell": "108 sites, at least 11.85 Å from their images", "formation energy, eV per atom": {"r²SCAN": -0.73, "PBEsol": -0.67, "RPBE": -0.66, "optB86b-vdW": -0.66}, "r²SCAN mean Bader charges, e": {"Ta": 1.0, "C": -2.01}, "r²SCAN chemical potentials, in eV from the pure elements'": {"Ta-rich": {"Ta": 0.0, "C": -2.19}, "C-rich": {"Ta": -1.1, "C": 0.0}}}, "values": {"migration barrier, eV": {"r²SCAN": 3.9, "PBEsol": 3.62, "RPBE": 3.55, "optB86b-vdW": 3.49}, "vacancy's formation energy, eV": {"against pure Ta": {"r²SCAN": 5.46, "PBEsol": 5.68, "RPBE": 5.16, "optB86b-vdW": 5.49}, "Ta-rich": {"r²SCAN": 5.46, "PBEsol": 5.68, "RPBE": 5.16, "optB86b-vdW": 5.49}, "C-rich": {"r²SCAN": 4.36, "PBEsol": 4.68, "RPBE": 4.17, "optB86b-vdW": 4.5}}, "activation energy with equilibrium vacancies, eV": {"Ta-rich": {"r²SCAN": 9.06, "PBEsol": 9.09, "RPBE": 8.49, "optB86b-vdW": 8.75}, "C-rich": {"r²SCAN": 7.96, "PBEsol": 8.09, "RPBE": 7.5, "optB86b-vdW": 7.75}}, "binding energy of the lowest pair, eV": {"r²SCAN": 0.3, "PBEsol": 0.22, "RPBE": 0.22, "optB86b-vdW": 0.24}, "activation energy at a fixed concentration of vacancies, eV": {"r²SCAN": 3.6, "PBEsol": 3.4, "RPBE": 3.33, "optB86b-vdW": 3.25}, "r²SCAN binding energy of a pair 5.37 Å apart, partly with the quicker settings, eV": 0.1, "the path's highest hop that moves the guest": {"in which": "the guest moves 3.33 Å", "its top over the lowest pair, eV": {"r²SCAN": 3.9, "PBEsol": 3.62, "RPBE": 3.55, "optB86b-vdW": 3.49}}, "directions": "That barrier is for travel within the (0 0 1) plane or any equivalent. A vacancy that goes further than 5.5 Å from the guest wasn't tried, and might open more directions at that barrier.", "migration barrier in all three dimensions (an upper bound), eV": {"r²SCAN": 4.25, "PBEsol": 4.11, "RPBE": 4.03, "optB86b-vdW": 4.0}, "agreement": "r²SCAN, PBEsol, RPBE and optB86b-vdW put the migration barrier from 3.49 to 3.90 eV, a spread of 11% of r²SCAN's value."}, "rates": {"about": "Each is log₁₀ of a rate in s⁻¹, as ν exp(−E/kT) with that functional's energy. ν is 2.6 THz, the frequency in a sine-shaped well of the limiting hop's r²SCAN height, length and mass. That leaves out the entropy and the number of equivalent hops, which can add two or more decades, and an error of 0.1 eV is 0.75 decades at 400 °C.", "one pair's passages over the highest saddle": {"100 °C": {"r²SCAN": -40.3, "PBEsol": -36.5, "RPBE": -35.6, "optB86b-vdW": -34.7}, "400 °C": {"r²SCAN": -16.8, "PBEsol": -14.7, "RPBE": -14.2, "optB86b-vdW": -13.7}, "800 °C": {"r²SCAN": -5.9, "PBEsol": -4.6, "RPBE": -4.3, "optB86b-vdW": -4.0}}}, "the lowest form, in r²SCAN": {"form": "The guest is on a site of Ta, 0.11 Å from its centre. Empty site: Ta (3.1 Å from the guest).", "guest's nearest atoms' distances, Å": {"C": [2.1, 2.15, 2.15]}, "guest's moment, μB": 0.0, "relaxation volume, Å³": -5.9, "atoms around the guest (x y z from it, Å)": "C -1.50 -0.87 1.17; C 1.59 -0.86 1.16; C 0.05 1.81 1.16; Ta 0.05 -1.76 2.41; Ta -1.50 0.93 2.41; Ta 0.12 -1.69 -2.50; Ta -1.40 0.95 -2.50; Ta 1.60 0.92 2.40; Ta -1.50 -2.66 -0.09; Ta -3.05 0.03 -0.09; Ta 1.61 -2.64 -0.09; Ta -1.48 2.71 -0.09; Ta 1.60 2.71 -0.11; Ta 3.14 0.03 -0.11"}, "the highest saddle, in r²SCAN": {"on a hop in which": "the guest moves 3.33 Å", "guest's nearest atoms' distances, Å": {"Ta": [2.48, 2.62, 3.0, 3.0, 3.0, 3.03], "C": [3.02, 3.02]}, "guest's Bader charge, e": -0.92, "guest's Bader volume, Å³": 25.4, "guest's moment, μB": 0.0, "relaxation volume, Å³": -3.1, "atoms around the guest (x y z from it, Å)": "Ta -2.14 1.24 0.19; Ta 1.12 -0.65 -2.27; Ta 2.59 -1.49 0.25; Ta -1.96 -0.62 -2.18; Ta -0.44 2.01 -2.18; C 1.09 -2.40 1.48; C 2.62 0.26 1.48; Ta 1.12 -0.65 2.74; Ta -2.00 -0.64 2.68; Ta -0.45 2.05 2.68"}, "path": {"about": "Energies here are r²SCAN's with the quicker settings, over form A, which is the lowest with the final ones. These hops can be repeated without end, and each round advances the guest by 3.11 Å along [1 0 0] on average.", "forms": {"A": {"energy, eV": 0.0, "form": "The guest is on a site of Ta, 0.11 Å from its centre. Empty site: Ta (3.1 Å from the guest)."}, "B": {"energy, eV": 0.04, "form": "The guest is on a site of Ta, 0.09 Å from its centre. Empty site: Ta (3.1 Å from the guest)."}, "C": {"energy, eV": 0.87, "form": "The guest is on a site of Ta, 0.13 Å from its centre. Empty or shared sites: C (2.3 Å from the guest), Ta (3.2 Å from the guest). An atom of C (4.1 Å from the guest) lies off the sites, 2.13 Å from an atom of Ta."}}, "hops": [{"from": "A", "to": "B", "in which": "an atom of Ta moves 2.95 Å", "top, eV": 3.02}, {"from": "B", "to": "C", "in which": "an atom of C moves 2.36 Å", "top, eV": 3.63}, {"from": "C", "to": "C", "in which": "the guest moves 3.33 Å", "top, eV": 3.88}, {"from": "C", "to": "B", "in which": "an atom of C moves 2.36 Å", "top, eV": 3.63}, {"from": "B", "to": "A", "in which": "an atom of Ta moves 2.95 Å", "top, eV": 3.02}, {"from": "A", "to": "A", "in which": "an atom of Ta moves 2.92 Å", "top, eV": 3.5}]}, "notes_on_the_results": {"doubts": ["The final run for another saddle fell 0.16 eV into another electronic or magnetic state, and the atoms weren't relaxed again."]}, "run_times": ["r²SCAN relaxation of the perfect supercell, in our DFT code (108 atoms): 64 s on 16 vCPUs (AMD EPYC).", "r²SCAN single points at the full cutoff, on the fine mesh with a search for lower electronic states, and on the coarse mesh, in our DFT code, 2 runs (107 to 108 atoms): 574 to 654 s each on 16 vCPUs (AMD EPYC).", "single points in PBEsol, RPBE, optB86b-vdW, in our DFT code, 2 runs (107 to 108 atoms): 95 to 129 s each on 8 vCPUs (AMD EPYC).", "relaxations of a reference crystal or molecule in each functional, in our DFT code, 8 runs (1 to 8 atoms): 5 to 25 s each on 8 vCPUs (AMD EPYC).", "a search for forms and paths with the learned potential PET-OMat-S 1.0, which only proposes structures (107 atoms): 1,852 s on 8 vCPUs (AMD EPYC).", "a stretch of the search for the lowest path, which is many r²SCAN relaxations and elastic bands, in our DFT code, 2 runs (107 atoms): 204 to 580 s each on one H100.", "a search for forms and paths with the learned potential PET-MAD-S 1.6, which only proposes structures (107 atoms): 2,078 s on 8 vCPUs (AMD EPYC).", "r²SCAN single points at the full cutoff, on the fine mesh with a search for lower electronic states, and on the coarse mesh, in our DFT code, 8 runs (107 to 108 atoms): 31 to 70 s each on one H100.", "single points in PBEsol, RPBE, optB86b-vdW, in our DFT code, 2 runs (107 to 108 atoms): 10 to 66 s each on one H100.", "a search for single sites' forms with the learned potential PET-OMat-S 1.0, which only proposes structures, 2 runs (107 to 108 atoms): 35 to 214 s each on 4 vCPUs (Intel Xeon).", "r²SCAN relaxations of one site, in our DFT code, 2 runs (107 to 108 atoms): 203 to 220 s each on 8 vCPUs (AMD EPYC, AMD EPYC 9755)."]}